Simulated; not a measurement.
{"formula": "BaSr2UO6", "space_group": "Pc", "property": "spin–orbit splittings at the band edges", "method": {"name": "r²SCAN with spin–orbit coupling", "program": "dft", "known_error": "In our tests on 11 semiconductors with no atom heavier than tellurium, r²SCAN's split-off energies were typically 5% under the measured ones (in Carrier and Wei, arXiv:cond-mat/0403409), while its gaps are usually too narrow, and its spin splittings have had only one test against measurement (Sakano et al., arXiv:1205.3005)."}, "notes": ["The bands, and so the gap, were made self-consistent with spin–orbit coupling, with no atom moved.", "Coordinates of k are in the reciprocal axes of the conventional cell.", "The remaining notes are on the crystal's structure and ground state.", "Where empty 5f levels set the gap, that in r²SCAN can be far narrower than a hybrid functional's, and we haven't tested it against measurement.", "With spin–orbit coupling a gap in r²SCAN is usually too narrow, so it needn't be nearer the real one than the gap without."], "caution": "Some of these results are doubtful; see the notes after them.", "structure": {"cell": {"a": 6.131, "b": 6.283, "c": 10.663, "beta": 125.02}, "sites": [["Ba", "2a", 0, 0.2141, 0], ["Sr", "2a", 0.2582, 0.2448, 0.7487], ["Sr", "2a", 0.5201, 0.3011, 0.4943], ["U", "2a", 0.7607, 0.2496, 0.2513], ["O", "2a", 0.1015, 0.2111, 0.4758], ["O", "2a", 0.4413, 0.3026, 0.0243], ["O", "2a", 0.5355, 0.0716, 0.303], ["O", "2a", 0.631, 0.4885, 0.8147], ["O", "2a", 0.8656, 0.027, 0.6851], ["O", "2a", 0.983, 0.4418, 0.2062]], "relaxed_in": "r²SCAN", "starting_structure": "a calculated one from the Materials Project"}, "values": {"r²SCAN_gap_without_the_coupling_eV": 2.52, "r²SCAN_gap_with_the_coupling_eV": 2.19, "valence_top_at": "zone-boundary point k = (0.5, 0.5, −0.5)", "conduction_bottom_at": "zone-boundary point k = (0.5, 0, 0)", "valence_spin_splitting_meV": 0, "valence_spin_splitting_coefficient_α_eV_Å": 0.07, "conduction_spin_splitting_meV": 0, "conduction_spin_splitting_coefficient_α_eV_Å": "under 0.05"}, "ground_state": {"method": "r²SCAN", "program": "dft", "energy_above_hull_meV_per_atom": 11, "magnetic_order": "none"}, "notes_on_the_results": {"notes": ["r²SCAN's gap with the coupling, 2.19 eV, is well under HSE06's with spin–orbit coupling, 3.83, which can make the spin splittings many times too large.", "Without the coupling, neither edge is a threefold level that lies clear of the other bands, so no split-off energy is given.", "Spins at the valence edge: the band's two branches lie within 1 meV of each other. Near the zone-boundary point k = (0.5, 0.5, −0.5) they part by 2αk, with a linear coefficient α of 0.07 eV Å across [0 1 0] and next to nothing along it. The spins keep mostly to one axis, along [0 1 0]. Their component along it makes up 100% of their squared length, with each direction of k weighted by its splitting squared. But the spin–orbit field that splits the branches keeps less to one axis than the spins do, since they follow it more fully along some axes than along others. The field's share, which is the largest α² over the sum of α² along α's three principal axes, is 56%, and counts as the overall share. Rashba's pattern makes up 50% of the spins' squared length, with the same weights.", "Spins at the conduction edge: the band's two branches lie within 1 meV of each other. Near the zone-boundary point k = (0.5, 0, 0) they have no splitting that is linear in k, or one with a coefficient under 0.05 eV Å. The fit gives about 0.024, which is too small to be resolved here."]}, "run_times": {"this_property": ["r²SCAN+SOC single point with band energies (20 atoms, 36 k-points, with a search for the band edges over many further k-points): 3.4 min on 16 vCPUs (Intel Xeon)."]}}